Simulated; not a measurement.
{"formula": "InTe", "space_group": "C2/m", "property": "one free layer's structure and bands, and the energy to peel it off the crystal", "method": {"name": "r²SCAN+rVV10, with HSE06 for the gap that is marked so", "program": "dft", "known_error": "In our tests its exfoliation energies lay within the wide scatter of measurements for three crystals and 35% under the one measurement for a fourth, the gaps of 11 monolayers were on average a fifth narrower than tunnelling spectra give on a substrate (which itself narrows them), and the ionisation energies of three dichalcogenides were within 0.15 eV of the usual values on a substrate, so that with the narrow gaps their affinities came out 0.4 to 0.6 eV too large, while wide-gap BN's ionisation energy was 1.5 eV too small. Those tests were all without HSE06."}, "notes": ["Here k is in the reciprocal vectors of the layer's cell.", "The layer's other figures leave out spin–orbit coupling.", "The shortest contact between the crystal's layers is Te–Te.", "The layer was relaxed with about 14 Å of vacuum between its images, keeping its symmetry, and wasn't tested for distortions or unstable vibrations. Its cell is converged to about 0.3% by its stress, with any steps made between relaxations in fixed cells.", "The space group and the ground state are the bulk crystal's, as are the sizes of the errors in the later notes, though their warnings about the method hold for the layer too.", "The remaining notes are on the crystal's structure and ground state.", "Without spin–orbit coupling, a narrow gap in r²SCAN+rVV10 of a compound of Sb, Te, Hg or Tl can be too wide as well as too narrow."], "caution": "Some of these results are doubtful; see the notes after them.", "structure": {"free_layer": {"layer_group_in_its_standard_setting": "c2/m11", "cell": {"a": 4.294, "b": 12.845, "gamma": 99.62}, "columns": ["element", "x", "y", "height_Å"], "atoms": [["In", 0.6878, 0.3757, -1.558], ["In", 0.3166, 0.6331, -1.21], ["In", 0.0527, 0.1054, -0.375], ["In", 0.9473, 0.8946, 0.375], ["In", 0.6834, 0.3669, 1.21], ["In", 0.3122, 0.6243, 1.558], ["Te", 0.2318, 0.4636, -3.055], ["Te", 0.5781, 0.1562, -2.149], ["Te", 0.8836, 0.7671, -2.001], ["Te", 0.1164, 0.2329, 2.001], ["Te", 0.4219, 0.8438, 2.149], ["Te", 0.7682, 0.5364, 3.055]], "relaxed_in": "r²SCAN+rVV10"}, "bulk_crystal": {"cell": {"a": 18.345, "b": 4.315, "c": 10.98, "beta": 101.54}, "sites": [["In", "4i", 0.0669, 0, 0.0871], ["In", "4i", 0.2505, 0, 0.7025], ["In", "4i", 0.3643, 0, 0.5705], ["Te", "4i", 0.0386, 0, 0.3359], ["Te", "4i", 0.3368, 0, 0.949], ["Te", "4i", 0.3519, 0, 0.3095]], "relaxed_in": "r²SCAN+rVV10", "starting_structure": "a calculated one from the Alexandria database"}}, "values": {"exfoliation_energy_meV_per_Å2": 14.9, "exfoliation_energy_meV_per_atom": 69, "layer_band_gap_eV": 1.84, "layer_gap_is_direct": null, "layer_least_direct_gap_eV": 1.84, "layer_least_direct_gap_at": "k = (0, 0.5)", "layer_band_gap_hse06_eV": 2.15, "layer_band_gap_with_spin_orbit_eV": 1.74, "layer_ionisation_energy_eV": 5.36, "layer_electron_affinity_eV": 3.52, "layer_magnetic_order": "none", "layer_thickness_between_outermost_nuclei_Å": 6.11, "layer_strain_when_freed_percent": {"least": -1.2, "greatest": -0.5}, "layer_spacing_in_the_crystal_Å": 7.7, "shortest_contact_between_layers_Å": 3.91}, "ground_state": {"method": "r²SCAN+rVV10", "program": "dft", "energy_above_hull_meV_per_atom": 6, "magnetic_order": "none"}, "notes_on_the_results": {"notes": ["The layer's gap comes out indirect, with its valence top at k = (0, 0.5) and its conduction bottom at Γ, but by under 0.1 eV, too little for the method to settle.", "In HSE06, by the DFT code, at the same positions and without spin–orbit coupling, the layer's gap is 2.15 eV, direct or nearly so. The crystal's gap in HSE06 is 1.38 eV.", "In the DFT code's r²SCAN+rVV10, the layer's gap is 1.74 eV with spin–orbit coupling and 1.84 eV without.", "The remaining notes are on the crystal's structure and ground state.", "The crystal lies 6 meV per atom above another structure of this formula, one built by analogy with a form of InSe, in space group R3m."]}, "run_times": {"this_property": ["r²SCAN+rVV10 single point, 6 runs (12 atoms): from 10 s (12 k-points, cell with vacuum) to 24 s (48 k-points) on 4 vCPUs (AMD EPYC), summing to 1.7 min.", "r²SCAN+rVV10 single point, 7 runs (12 atoms, 48 k-points): 7 to 10 s each on 16 vCPUs (AMD EPYC), summing to 63 s.", "r²SCAN+rVV10 relaxation in a fixed cell, 4 runs (12 atoms, 12 k-points, cell with vacuum): from 10 s (4 steps) to 16 s (5 steps) on 16 vCPUs (AMD EPYC), summing to 54 s.", "r²SCAN+rVV10 single point with band energies, 4 runs (12 atoms, 12 k-points): from 13 s (bands at 20 k-points) to 17 s (bands at 34 k-points) on 16 vCPUs (AMD EPYC), summing to 60 s.", "HSE06 single point with band energies (12 atoms, 5 k-points, bands at 4 k-points, cell with vacuum): 21 s on 32 vCPUs (AMD EPYC).", "HSE06 single point with band energies (12 atoms, 60 k-points, bands at 3 k-points): 38 s on 32 vCPUs (AMD EPYC).", "r²SCAN+rVV10+SOC single point with band energies, 2 runs (12 atoms, 12 k-points, cell with vacuum): 22 s (bands at 10 k-points) and 32 s (with a search for the band edges over many further k-points) on 16 vCPUs (AMD EPYC).", "Together these used 1.7 vCPU-hours."]}}